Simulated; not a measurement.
{"formula": "Ti4RhCu", "space_group": "P4/mmm", "property": "Bader charges", "method": {"name": "r²SCAN, with Bader's analysis of the density", "program": "our DFT code", "known_error": "In our tests on over 100 crystals, our DFT code's and VASP's mean charges of an element differed by 0.01 e in the median, and by about 0.3 e at most, in perchlorates, where our DFT code's match a calculation with all the electrons."}, "notes": ["A Bader charge is not an oxidation state: in a salt it's usually smaller, and in an alloy it also counts how the atoms share the space.", "Our own script averages the atoms' charges, and gives any maximum of the density on a bond between two like atoms of a non-metal or metalloid to those atoms.", "Electrons between the atoms, as in an electride, count as an atom's unless the density has a maximum there."], "caution": "Some of these results are doubtful; see the notes after them.", "values": {"mean_charges_e": {"Ti": null, "Rh": -1.62, "Cu": -1.18}, "mean_basin_volumes_Å3": {"Ti": 12.7, "Rh": 20.9, "Cu": 18.3}, "electrons_outside_the_atoms_per_formula_unit": null}, "structure": {"cell": {"a": 3.01, "c": 10.127}, "sites": [["Ti", "2g", 0, 0, 0.3368], ["Ti", "2h", 0.5, 0.5, 0.1587], ["Rh", "1a", 0, 0, 0], ["Cu", "1d", 0.5, 0.5, 0.5]], "relaxed_in": "r²SCAN", "starting_structure": "a calculated one from the Open Quantum Materials Database"}, "ground_state": {"method": "r²SCAN", "program": "our DFT code", "energy_above_hull_meV_per_atom": 17, "magnetic_order": "none"}, "notes_on_the_results": {"notes": ["The density has maxima away from the nuclei, whose 0.43 electrons per formula unit belong to no atom.", "Some are so faint that a small change of the density could remove them. Ti has +0.81 e with them and about +0.70 without, so its charge is not settled.", "The basins leave out 2% of the cell, where the density is under 0.001 electrons per bohr³ or belongs to no atom."]}, "run_times": {"this_property": ["Our DFT code, r²SCAN single point with Bader charges (6 atoms, 972 k-points): 36 s on 4 vCPUs (AMD EPYC)."]}}